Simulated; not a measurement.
{"formula": "Ca5Ge3O", "space_group": "I4/mcm", "property": "Bader charges", "method": {"name": "r²SCAN, with Bader's analysis of the density", "program": "our DFT code", "known_error": "In our tests on over 100 crystals, our DFT code's and VASP's mean charges of an element differed by 0.01 e in the median, and by about 0.3 e at most, in perchlorates, where our DFT code's match a calculation with all the electrons."}, "notes": ["Sites are numbered by element in the order of the structure's list, and are given only where an element's atoms differ by 0.05 e or more.", "A Bader charge is not an oxidation state: in a salt it's usually smaller, and in an alloy it also counts how the atoms share the space.", "Our own script averages the atoms' charges, and gives any maximum of the density on a bond between two like atoms of a non-metal or metalloid to those atoms.", "Electrons between the atoms, as in an electride, count as an atom's unless the density has a maximum there."], "caution": "The crystal's structure or ground state is in some doubt; see the notes after the results.", "structure": {"cell": {"a": 7.753, "c": 14.647}, "sites": [["Ca", "4c", 0, 0, 0], ["Ca", "16l", 0.1572, 0.6572, 0.1579], ["Ge", "4a", 0, 0, 0.25], ["Ge", "8h", 0.387, 0.887, 0], ["O", "4b", 0, 0.5, 0.25]], "relaxed_in": "r²SCAN", "starting_structure": "a calculated one from the Alexandria database"}, "values": {"mean_charges_e": {"Ca": 1.38, "Ge": -1.8, "O": -1.51}, "charges_of_unlike_sites_e": {"Ca1": 1.34, "Ca2": 1.39, "Ge1": -2.33, "Ge2": -1.53}, "mean_basin_volumes_Å3": {"Ca": 15.2, "Ge": 42.3, "O": 17.0}}, "ground_state": {"method": "r²SCAN", "program": "our DFT code", "energy_above_hull_meV_per_atom": 99, "magnetic_order": "antiferromagnetic"}, "notes_on_the_results": {"notes": ["The remaining notes are on the crystal's structure and ground state.", "Only some starts reach its moments, and DFT often gives such a metal moments that the real one lacks, so this one's may not be real."]}, "run_times": {"this_property": ["Our DFT code, r²SCAN single point with Bader charges (36 atoms, 100 k-points, spin-polarised): 79 s on 16 vCPUs (AMD EPYC)."]}}